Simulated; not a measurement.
{"material": "amorphous B₄₅Al₃₂Y₂₃ oxide", "nominal_atomic_percent": {"Al": 12.8, "B": 18.0, "O": 60.0, "Y": 9.2}, "how_its_cells_were_made": "The learned potential PET-MAD-S 1.6 cooled 6 melts of about 100 atoms (starting temperature 3600 to 4300 K) at 99 to 120 K/ps, with its pressure corrected to DFT's, to 45% of their starting temperature, and then to 300 K in a few ps. VASP, in r²SCAN+rVV10 without spin, then relaxed each glass's atoms and volume at 0 K. Springs kept the hot anions from pairing. So fast a quench leaves more disorder than a real glass has, and the composition may really crystallise or unmix.", "cell": "Number 1 of 6. One cell's values scatter about the glass's.", "atoms_in_the_cell": {"Al": 13, "B": 18, "O": 60, "Y": 9}, "structure": {"method": "A learned potential's quench, last relaxed in r²SCAN+rVV10 by our DFT code.", "cubic_cell_side_angstrom": 10.503, "positions_angstrom": {"Al": [[1.66, 4.62, 3.26], [3.44, 1.72, 4.06], [9.9, 6.45, 2.72], [2.14, 7.68, 1.51], [8.84, 8.95, 8.84], [8.38, 7.45, 5.75], [1.51, 8.34, 9.03], [3.25, 6.96, 4.95], [7.11, 2.0, 8.4], [2.57, 3.58, 9.48], [8.72, 2.55, 2.28], [1.08, 0.85, 8.69], [5.78, 8.14, 9.29]], "B": [[9.02, 0.89, 4.16], [8.23, 7.94, 3.17], [8.97, 10.01, 6.29], [0.52, 3.78, 0.86], [2.49, 5.87, 7.74], [9.79, 4.44, 5.03], [8.64, 4.81, 0.77], [4.81, 6.42, 0.69], [7.69, 3.44, 5.91], [5.67, 6.35, 6.3], [4.95, 1.48, 2.11], [9.91, 6.87, 7.8], [2.34, 9.49, 3.89], [9.2, 0.93, 10.29], [4.88, 8.68, 7.11], [6.28, 2.95, 3.88], [5.08, 10.06, 0.65], [5.03, 2.88, 10.48]], "O": [[5.4, 1.74, 3.56], [5.47, 0.1, 1.87], [8.64, 1.83, 9.26], [9.25, 8.31, 2.36], [2.75, 6.19, 6.44], [2.28, 3.12, 4.25], [9.38, 5.69, 8.17], [0.19, 0.94, 10.22], [1.41, 3.62, 1.82], [5.42, 4.01, 4.2], [2.29, 9.21, 2.54], [5.01, 6.56, 5.03], [8.67, 6.93, 4.07], [8.72, 1.27, 1.13], [5.99, 9.14, 0.22], [1.89, 9.88, 8.27], [2.88, 5.6, 3.95], [10.39, 4.97, 3.88], [3.66, 7.1, 0.96], [5.49, 5.74, 1.62], [2.52, 1.83, 9.21], [7.46, 7.88, 8.76], [2.22, 0.32, 4.3], [4.03, 0.02, 10.46], [8.7, 10.04, 10.15], [9.53, 0.45, 5.4], [9.63, 3.77, 1.23], [0.85, 3.91, 10.04], [9.91, 7.29, 6.51], [8.04, 4.57, 10.13], [2.54, 4.48, 7.97], [10.25, 7.83, 8.8], [1.04, 6.44, 2.15], [3.85, 1.85, 5.89], [7.3, 3.31, 2.91], [6.41, 0.8, 7.37], [9.35, 10.01, 7.54], [7.12, 6.44, 6.23], [4.74, 9.46, 6.03], [5.42, 5.06, 6.97], [8.0, 9.19, 5.75], [0.0, 3.86, 6.0], [7.77, 3.37, 7.3], [2.18, 6.78, 8.67], [8.39, 4.38, 5.14], [0.5, 1.88, 7.47], [5.62, 2.47, 9.25], [5.4, 6.54, 9.9], [6.97, 2.51, 5.22], [1.55, 8.72, 0.22], [5.51, 2.33, 1.12], [9.76, 1.93, 3.64], [8.57, 5.8, 1.7], [3.99, 3.75, 10.43], [4.73, 9.22, 8.37], [7.91, 0.41, 3.61], [3.51, 1.47, 2.28], [5.24, 7.38, 7.27], [6.94, 8.22, 3.08], [2.48, 8.48, 4.76]], "Y": [[4.16, 0.79, 8.0], [6.5, 5.7, 3.37], [3.83, 4.24, 5.72], [7.66, 9.85, 1.59], [9.89, 3.57, 8.28], [0.88, 1.86, 5.42], [2.13, 0.32, 0.92], [6.99, 5.61, 8.48], [6.24, 0.29, 5.27]]}}, "density": {"method": "The volume that VASP's r²SCAN+rVV10 gave after the learned potential's quench.", "known_error": "It was 4% from the measured density (root mean square) in 45 oxide glasses and dense films.", "g_per_cm3": 3.3}, "thermal_conductivity": {"method": "Calculated by the harmonic theory of Allen and Feldman, in r²SCAN+rVV10 without spin, by our plane-wave PAW DFT code. That relaxed the cell's atoms again at its volume, to 0.003 eV/Å, and found its force constants by perturbation theory, at 500 eV and Γ. They were interpolated to 4×4×4 wavevectors, with the long-ranged forces of the Born charges. A mode's diffusivity sums its couplings to the others by the heat flux, and we gave that sum's delta function a Gaussian's standard deviation of 1.5 meV, which is four spacings of the lower half of the modes. The modes have Bose–Einstein statistics, and the structure is frozen at every temperature. Anharmonicity, the long free paths of sound waves, any electrons' heat and a film's interfaces are left out.", "known_error": "It usually reads low, and it failed its check on films. For about 55 bulk oxide glasses at room temperature, it gave a median 0.8 of the measured value, and 0.65 to 1.1 for eight in ten. About a quarter of those were measured as diffusivities, which we multiplied by our own heat capacities. For 19 oxide and nitride films the median was 0.8 too, but that range was 0.5 to 1.6, and it predicted the changes between one laboratory's films no better than assuming none. In–Zn and In–Ga–Zn oxides read 0.45 to 0.75, and no oxide of Hf or Zr could be checked. Other temperatures are nearly unchecked, and the cold values can be much lower still, as Si₃N₄'s was at 100 K.", "at_300_k_w_per_m_k": 0.8, "along_x_y_and_z_at_300_k_w_per_m_k": [0.733, 0.79, 0.878], "by_temperature_w_per_m_k": {"100 K": 0.408, "150 K": 0.565, "200 K": 0.671, "250 K": 0.746, "300 K": 0.8, "400 K": 0.874, "500 K": 0.919, "600 K": 0.949}}, "dielectric_response": {"method": "Perturbation theory in r²SCAN+rVV10 by our DFT code, on a shifted 2×2×2 mesh, with the ions' part from the harmonic modes at Γ. One soft mode can dominate that part in a cell.", "known_error": "These weren't themselves checked against measurements. In 356 oxide cells both constants were a median 2% above those of a method in VASP, whose static constant erred by about 25% against measured oxides. That one was 1.6 to 1.8 times too high for five of nine films with much La or Zr, and only 0.4 to 0.6 of the four highest measured constants, those of Nb₂O₅, SrTa₂O₆, LaLuO₃ and a bismuth borate.", "electronic_dielectric_constant": 2.85, "static_dielectric_constant": 8.91, "mean_born_charges_e": {"Al": 2.78, "B": 2.24, "O": -1.82, "Y": 3.62}}, "run_times": ["r²SCAN+rVV10 relaxation, perturbation theory with a field and Allen–Feldman sums in our DFT code (100 atoms): 423 s on 16 vCPUs (AMD EPYC)."]}